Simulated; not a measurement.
{"formula": "Y5Ge3", "space_group": "I4/mcm", "property": "Bader charges", "method": {"name": "r²SCAN, with Bader's analysis of the density", "program": "our DFT code", "known_error": "In our tests on over 100 crystals, our DFT code's and VASP's mean charges of an element differed by 0.01 e in the median, and by about 0.3 e at most, in perchlorates, where our DFT code's match a calculation with all the electrons."}, "notes": ["Sites are numbered by element in the order of the structure's list, and are given only where an element's atoms differ by 0.05 e or more.", "A Bader charge is not an oxidation state: in a salt it's usually smaller, and in an alloy it also counts how the atoms share the space.", "Our own script averages the atoms' charges, and gives any maximum of the density on a bond between two like atoms of a non-metal or metalloid to those atoms.", "Electrons between the atoms, as in an electride, count as an atom's unless the density has a maximum there."], "caution": "The crystal's structure or ground state is in some doubt; see the notes after the results.", "values": {"mean_charges_e": {"Y": 1.39, "Ge": -2.22}, "charges_of_unlike_sites_e": {"Y1": 1.49, "Y2": 1.37, "Ge1": -2.4, "Ge2": -2.13}, "mean_basin_volumes_Å3": {"Y": 18.9, "Ge": 34.6}, "electrons_outside_the_atoms_per_formula_unit": 0.29}, "structure": {"cell": {"a": 7.758, "c": 13.39}, "sites": [["Y", "4c", 0, 0, 0], ["Y", "16l", 0.1602, 0.6602, 0.1449], ["Ge", "4a", 0, 0, 0.25], ["Ge", "8h", 0.3564, 0.8564, 0]], "relaxed_in": "r²SCAN", "starting_structure": "a calculated one from the Alexandria database"}, "ground_state": {"method": "r²SCAN", "program": "our DFT code", "energy_above_hull_meV_per_atom": 81, "magnetic_order": "ferromagnetic"}, "notes_on_the_results": {"notes": ["The density has maxima away from the nuclei, whose 0.29 electrons per formula unit belong to no atom.", "The remaining notes are on the crystal's structure and ground state.", "The crystal lies 81 meV per atom above another structure of this formula, one from the Materials Project in space group P6_3/mcm.", "DFT often gives a metal weak moments that the real one lacks, so this one's may not be real."]}, "run_times": {"this_property": ["Our DFT code, r²SCAN single point with Bader charges (16 atoms, 245 k-points, spin-polarised): 51 s on 16 vCPUs (AMD EPYC)."]}}